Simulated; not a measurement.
{"formula": "GaAl7N8", "space_group": "Cm", "property": "barrier to an ion's migration", "of": {"ion": "N", "charge": -3, "mechanism": "vacancy", "path": "the easiest that leads in all three directions"}, "method": {"name": "r²SCAN in a supercell, on paths from nudged elastic bands in the learned potential PET-MAD", "program": "The DFT code, with UPET 0.3.1 and ASE 3.30 for the paths"}, "notes": ["The barrier is the least energy, above the lowest form of one isolated vacancy, at which the hops that were found join into one network in three directions. The energy to make the vacancy, its binding to other defects, and zero-point motion are left out.", "The supercell has 64 atoms and repeats every 9.6 Å, with the crystal's lattice held. The vacancy is made by removing N³⁻, against a uniform background charge, so no polaron goes with it. A real vacancy may take a lower charge than that.", "The potential's own values come from structures that the learned potential PET-MAD relaxed and DFT didn't. The potential was trained on r²SCAN, and has no notion of charge.", "The limiting hop is that of DFT's path, and needn't be the one that sets the potential's own barrier.", "An element's sites are numbered in the order in which the structure lists them.", "Fixed settings of the search for hops, unless a run says otherwise: BFGS relaxes the defect's forms to 0.015 eV/Å or for 150 steps, whichever comes first. A band starts with 5 to 9 images between its ends, and has springs of 1 eV/Å² and the improved tangent. FIRE moves it to 0.3 eV/Å or for 25 steps, and then, with its top image climbing and looser limits for the others, to 0.04 eV/Å or for 80 steps. A band that passes a resting place is split there. A top image that hasn't settled is then moved on its own, by BFGS. A hop is given up if its ends relax to other places, if over 0.12 eV/Å is left on its top image, or if an atom jumps over 2.2 Å between images. In a larger cell BFGS relaxes each form and saddle to 0.01 eV/Å or for 110 steps, with a saddle kept from moving along its band. Any band still running 120 minutes into the search is stopped, and so is any relaxation at 180 minutes.", "Fixed settings of DFT's correction of a hop: it takes up to 10 quasi-Newton steps, which start from the potential's force constants and move no atom over 0.2 Å. They end once the next is predicted to change the energy by under 0.02 eV, or 0.06 after the last that is allowed, and that change is added. A saddle whose first forces reach 0.15 eV/Å (rms) is also tested by a step off it, if any step is left.", "The remaining notes are on the crystal's structure and ground state.", "The gap in r²SCAN is typically 20 to 30% too narrow, by our tests."], "caution": "Some of these results are doubtful; see the notes after them.", "structure": {"cell": {"a": 10.018, "b": 6.231, "c": 7.364, "beta": 132.88}, "sites": [["Ga", "2a", 0, 0, 0], ["Al", "2a", 0.0854, 0, 0.6667], ["Al", "2a", 0.5012, 0, 0.0005], ["Al", "2a", 0.5827, 0, 0.666], ["Al", "4b", 0.2511, 0.2502, 0.5007], ["Al", "4b", 0.3348, 0.2494, 0.1681], ["N", "2a", 0.3109, 0, 0.0007], ["N", "2a", 0.3929, 0, 0.6667], ["N", "2a", 0.8053, 0, 1], ["N", "2a", 0.8928, 0, 0.6602], ["N", "4b", 0.0613, 0.2506, 0.5007], ["N", "4b", 0.1471, 0.2547, 0.1709]], "relaxed_in": "r²SCAN", "starting_structure": "an ordered model of a disordered alloy, made by putting other elements into a structure from the Materials Project or the Crystallography Open Database and relaxing it with the learned potential PET-OMat"}, "values": {"barrier_in_all_three_directions_eV": 3.38, "hops_calculated_in_DFT": [{"between": "N4 and N6", "length_Å": 3.05, "direction": "along ⟨112⟩", "saddle_above_the_lowest_form_eV": 2.9}, {"between": "N4 and N6", "length_Å": 3.18, "direction": "along ⟨112⟩", "saddle_above_the_lowest_form_eV": 3.07}, {"between": "N6 and N3", "length_Å": 3.02, "saddle_above_the_lowest_form_eV": 3.23}, {"between": "N3 and N5", "length_Å": 3.11, "direction": "along ⟨112⟩", "saddle_above_the_lowest_form_eV": 3.29}, {"between": "N6 and N2", "length_Å": 3.11, "direction": "along ⟨112⟩", "saddle_above_the_lowest_form_eV": 3.35}, {"between": "N3 and N5", "length_Å": 3.12, "direction": "along ⟨112⟩", "saddle_above_the_lowest_form_eV": 3.35}, {"between": "N3 and N1", "length_Å": 3.12, "direction": "along b", "saddle_above_the_lowest_form_eV": 3.38}, {"between": "N4 and N5", "length_Å": 3.08, "saddle_above_the_lowest_form_eV": 3.38}, {"between": "N6 and N5", "length_Å": 3.08, "saddle_above_the_lowest_form_eV": 3.4}, {"between": "N6 and N1", "length_Å": 3.08, "saddle_above_the_lowest_form_eV": 3.42}, {"between": "N4 and N2", "length_Å": 3.12, "direction": "along b", "saddle_above_the_lowest_form_eV": 3.45}, {"between": "N6 and N5", "length_Å": 3.07, "saddle_above_the_lowest_form_eV": 3.46}, {"between": "N6 and N3", "length_Å": 3.16, "saddle_above_the_lowest_form_eV": 3.47}, {"between": "N4 and N3", "length_Å": 3.16, "direction": "in the ac plane", "saddle_above_the_lowest_form_eV": 3.47}, {"between": "N4 and N5", "length_Å": 3.06, "saddle_above_the_lowest_form_eV": 3.51}, {"between": "N6 and N2", "length_Å": 3.12, "direction": "along ⟨112⟩", "saddle_above_the_lowest_form_eV": 3.52}, {"between": "N3 and N2", "length_Å": 3.05, "direction": "in the ac plane", "saddle_above_the_lowest_form_eV": 3.58}, {"between": "N5 and N1", "length_Å": 3.12, "direction": "along ⟨112⟩", "saddle_above_the_lowest_form_eV": 3.62}, {"between": "N5 and N1", "length_Å": 3.11, "direction": "along ⟨112⟩", "saddle_above_the_lowest_form_eV": 3.65}, {"between": "N5 and N2", "length_Å": 3.07, "saddle_above_the_lowest_form_eV": 3.77}, {"between": "N1 and N2", "length_Å": 3.08, "direction": "in the ac plane", "saddle_above_the_lowest_form_eV": 3.77}, {"between": "N4 and N1", "length_Å": 3.09, "direction": "in the ac plane", "saddle_above_the_lowest_form_eV": 3.78}, {"between": "N5 and N2", "length_Å": 3.09, "saddle_above_the_lowest_form_eV": 3.83}], "energy_above_the_lowest_form_eV": {"N4": 0.0, "N6": 0.03, "N3": 0.2, "N5": 0.45, "N1": 0.46, "N2": 0.53}, "neighbours_of_the_moving_ion": {"at_the_limiting_saddle": "2 Al at 1.74 to 1.82 Å", "nearest_other_atom_there": "Al at 2.48 Å", "nearest_Al_there_had_they_not_moved": "1.41 to 1.70 Å", "nearest_Al_when_it_is_on_its_lattice_site": "4 at 1.90 Å"}, "by_the_learned_potential_alone": {"barrier_in_all_three_directions_without_size_correction_eV": null, "energies_along_the_limiting_hop_without_size_correction_eV": [0.02, 1.23, 4.14, 5.65, 3.6, 1.62, 0.66], "limiting_hop_bows_by_Å": 0.3}}, "ground_state": {"method": "r²SCAN", "program": "dft", "energy_above_hull_meV_per_atom": 3, "magnetic_order": "none"}, "notes_on_the_results": {"notes": ["As the potential relaxes it in this supercell, without DFT, the vacancy is lowest at N6. It is 0.02 eV higher at N4, 0.07 eV higher at N3, 0.66 eV higher at N5 and 0.67 eV higher at N2.", "The barrier isn't corrected for the strain between the defect and its periodic copies, which is often worth 0.1 eV. The potential's correction, from a cell of 320 atoms (14.7 Å), wasn't applied, since the potential is too far from r²SCAN here. By a sum over point charges, the charge's interaction with its copies makes the barrier too high by about 1.9 eV divided by the static permittivity, which wasn't calculated.", "On the potential's vacancy and saddle, r²SCAN found forces of 0.84 eV/Å (rms). Relaxing them in r²SCAN moved atoms by up to 0.52 Å. That took 4 steps for the vacancy and 7 steps for the saddle.", "The easiest path, which crosses the crystal along b, takes 3.00 eV, by a calculation that rests partly on structures which only the potential relaxed.", "The potential's own barrier has no value, since the top of a hop that may decide the barrier changes from 5.55 to 4.25 eV between supercells of 64 and 320 atoms. Taken as they stand, its energies give 5.53 eV in this supercell. The saddle that limits the potential's easiest path in the larger cell lies there at 4.08 eV, against 5.33 eV in the supercell. The potential's own barrier is rough, as any over 3 eV is, since a potential learns few cells that are so squeezed.", "In the supercell the potential has 5.33 eV for the saddle that limits its own easiest path, and on the same structures, with no atom moved, a second potential, PET-OMat, has 4.65 eV.", "The search follows a limited number of forms and hops, and can miss a lower path. Of 42 candidate hops, 28 were followed to a saddle."]}, "run_times": {"this_property": ["The learned potential PET-MAD, relaxations and nudged elastic bands for a vacancy's hops (63 atoms, at least 28 paths, minima and saddles relaxed again with 319 atoms): 28 min on 16 vCPUs (AMD EPYC).", "The learned potential PET-MAD, finite-difference Hessian to precondition DFT's steps, 29 runs (63 atoms): 34 to 73 s each on 4 vCPUs, summing to 25 min.", "r²SCAN single point, 221 runs (63 atoms, 1 k-point, charged cell): 6 to 22 s each on 4 vCPUs, summing to 44 min.", "Together these used 12 vCPU-hours."]}}